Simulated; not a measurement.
{"formula": "(HBr)2(HI)", "space_group": "Cmc2_1", "property": "refractive index and optical absorption", "method": {"name": "r²SCAN+rVV10 by independent particles, moved to HSE06's gap, without excitons, local fields, phonons or spin–orbit coupling", "program": "dft", "known_error": "In our tests on three crystals of molecules or rare-gas atoms the refractive index was 6 to 9% too high, partly because their relaxed cells are denser than the measured ones."}, "notes": ["If p, d or f levels of I form a band edge, spin–orbit coupling mixes them, which can shrink the spread between polarisations.", "The onsets rest on HSE06's gap, which is too narrow in such crystals, and leave out excitons, which lower a real edge and so take back much of that error, or reverse it. In our two tests, that gap lay 0.3 and 0.4 eV above the measured edge of absorption.", "The remaining notes are on the crystal's structure and ground state.", "In a crystal of molecules, the gap in r²SCAN+rVV10 was typically 35 to 45% narrower than by G₀W₀ in our tests.", "With spin–orbit coupling a gap in r²SCAN+rVV10 is usually too narrow, so it needn't be nearer the real one than the gap without."], "caution": "Some of these results are doubtful; see the notes after them.", "structure": {"cell": {"a": 18.532, "b": 5.556, "c": 5.594}, "sites": [["H", "4a", 0, 0.0501, 0], ["H", "8b", 0.172, 0.4343, 0.1093], ["I", "4a", 0, 0.2689, 0.7976], ["Br", "8b", 0.171, 0.2502, 0.2913]], "relaxed_in": "r²SCAN+rVV10", "starting_structure": "a calculated one from the Alexandria database"}, "values": {"refractive_index_at_long_wavelengths": 1.79, "electronic_permittivity": 3.2, "refractive_index_at_589_nm": 1.83, "refractive_index_at_589_nm_by_polarisation": {"along a": 1.64, "along b": 1.92, "along c": 1.92}, "birefringence_at_long_wavelengths": 0.251, "birefringence_at_589_nm": 0.283, "abbe_number": 25, "onset_of_direct_absorption_at_1_per_μm_eV": 4.77, "onset_above_band_gap_eV": 0.15, "onset_of_direct_absorption_at_10_per_μm_eV": 4.92, "direct_absorption_at_589_nm_per_μm": 0, "efficiency_of_an_ideal_solar_cell_0.5_μm_thick_by_direct_absorption_percent": 0.0}, "ground_state": {"method": "r²SCAN+rVV10", "program": "dft", "energy_above_hull_meV_per_atom": 10, "magnetic_order": "none"}, "notes_on_the_results": {"notes": ["Every transition is moved up by 0.69 eV, which makes the least direct gap 4.76 eV, as in HSE06. The band gap in HSE06 is 4.62 eV, and without phonons nothing is absorbed between the two.", "The transition across r²SCAN+rVV10's least direct gap, at Γ, is allowed: its Kane energy 2|p|²/m is 3.87 eV, as a mean over polarisations (0.00 along a, 12 along b and 0.00 along c). That is summed over the 2 transitions within about 0.03 eV of the lowest. Another strong transition lies only 0.11 eV higher, and isn't counted.", "Some polarisation reaches 1 per μm at 4.76 eV, and at 5.51 eV all of them do, a spread of 0.75 eV. By axis, it is first reached at 5.51 eV along a, 4.76 eV along b and 4.83 eV along c.", "Up to 12 eV, the mean ε₂, smoothed by 0.1 eV, has peaks of 4.2 at 5.5 eV, 4.2 at 7.7 eV, 4.4 at 9.5 eV and 4.3 at 11.4 eV.", "Spin–orbit coupling, which is left out, narrows the least direct gap by 0.29 eV, and may move the onsets by as much."]}, "run_times": {"this_property": ["HSE06 single point with band energies (12 atoms, 36 k-points, bands at 4 k-points): 19 s on 16 vCPUs (Intel Xeon).", "r²SCAN+rVV10 single point with independent-particle optics (12 atoms, 75 k-points, 88 bands, k·p interpolation between the k-points): 67 s on 4 vCPUs (Intel Xeon).", "r²SCAN+rVV10 single point with independent-particle optics (12 atoms, 75 k-points, 1 k-point for the optics, 28 empty bands): 37 s on 4 vCPUs (Intel Xeon).", "Together these used 12 vCPU-minutes."]}}